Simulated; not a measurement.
{"formula": "Rb2TiF8", "space_group": "C2/m", "property": "Bader charges", "method": {"name": "r²SCAN, with Bader's analysis of the density", "program": "our DFT code", "known_error": "In our tests on over 100 crystals, our DFT code's and VASP's mean charges of an element differed by 0.01 e in the median, and by about 0.3 e at most, in perchlorates, where our DFT code's match a calculation with all the electrons."}, "notes": ["Sites are numbered by element in the order of the structure's list, and are given only where an element's atoms differ by 0.05 e or more.", "A Bader charge is not an oxidation state: in a salt it's usually smaller, and in an alloy it also counts how the atoms share the space.", "Our own script averages the atoms' charges, and gives any maximum of the density on a bond between two like atoms of a non-metal or metalloid to those atoms.", "The remaining notes are on the crystal's structure and ground state.", "The gap of a halide in r²SCAN is typically 25 to 35% too narrow, by our tests."], "structure": {"cell": {"a": 10.697, "b": 5.847, "c": 7.136, "beta": 117.84}, "sites": [["Rb", "4i", 0.2464, 0, 0.7347], ["Ti", "2a", 0, 0, 0], ["F", "4i", 0.1523, 0, 0.2788], ["F", "4i", 0.4785, 0, 0.3902], ["F", "8j", 0.0899, 0.225, 0.9213]], "relaxed_in": "r²SCAN", "starting_structure": "a calculated one from the Alexandria database"}, "values": {"mean_charges_e": {"Rb": 0.93, "Ti": 2.53, "F": -0.55}, "charges_of_unlike_sites_e": {"F1": -0.74, "F2": -0.02, "F3": -0.72}, "mean_basin_volumes_Å3": {"Rb": 27.5, "Ti": 6.4, "F": 16.1}}, "ground_state": {"method": "r²SCAN", "program": "our DFT code", "energy_above_hull_meV_per_atom": 41, "magnetic_order": "none"}, "notes_on_the_results": {"notes": ["The basins leave out 4% of the cell, where the density is under 0.001 electrons per bohr³."]}, "run_times": {"this_property": ["Our DFT code, r²SCAN single point with Bader charges (11 atoms, 192 k-points): 29 s on 4 vCPUs (Intel Xeon)."]}}